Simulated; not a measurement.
{"formula": "Sc8Cu2Ag", "space_group": "C2/m", "property": "orbital make-up of the electronic states", "method": {"name": "r²SCAN, with Löwdin's projections of the states", "program": "our DFT code", "known_error": "In our tests on 61 crystals, our DFT code and VASP agreed within 0.05 eV on a centre and 1 point on a share nine times in ten, but another choice of orbitals often changes a share by 10 to 60% of itself, and typically moves a centre by 0.1 eV, or by 0.3 for an early metal's d and 0.7 for a metal's p."}, "notes": ["Our DFT code projects the states on free atoms' orbitals, made orthogonal by Löwdin's method, and our own script averages over energy, so counts and shares are approximate.", "A shell's centre is the mean energy of the middle 80% of its filled states, over all its element's atoms, and its marks are the means around their 10% and 90% points. Its count includes its share of the bonds, so a formally empty shell has one too.", "Energies are from the Fermi level, and states are counted down to −12 eV, or −17 for Sc 3d. A shell may have gaps between its marks, so its centre is a mean and needn't be a level. Weight in a distant band can pull a mark far out, and the centre too.", "Densities of states are of both spins, and are converged to about 5%, except beside narrow peaks and in dips. Those at the Fermi level are averaged over about 0.1 eV, so beside a steep edge they take in its tail.", "The rest of the states lies in shells that aren't named, such as most elements' outer s, or in no orbital, as between the atoms. Most metals' empty p shells aren't projected on, so their neighbours' counts and shares take in part of that weight.", "The d shell of Sc is wide enough to take in part of the neighbours' states, so its weight in the filled states and at the Fermi level can be too high."], "caution": "The crystal's structure or ground state is in some doubt; see the notes after the results.", "values": {"filled_shells": {"Sc 3d": {"electrons_per_atom": 1.9, "centre_eV": -1.09, "lower_mark_eV": -3.2, "upper_mark_eV": -0.2}, "Cu 3d": {"electrons_per_atom": 9.7, "centre_eV": -3.28, "lower_mark_eV": -3.8, "upper_mark_eV": -2.6}, "Ag 4d": {"electrons_per_atom": 9.7, "centre_eV": -5.39, "lower_mark_eV": -5.7, "upper_mark_eV": -5.0}}, "states_at_the_fermi_level_per_eV_per_atom": 0.66, "mean_states_per_eV_per_atom_in_ranges_from_the_fermi_level": {"−1.5 to 0 eV": 0.88, "−0.3 to 0 eV": 0.93, "0 to 0.3 eV": 0.95, "0 to 1.5 eV": 1.24}, "shares_at_the_fermi_level_percent": {"Sc 3d": 79, "Cu 3d": 2, "Ag 4d": 1, "the rest": 19}, "states_at_the_fermi_level_per_eV_per_atom_of_its_element": {"Sc 3d": 0.71, "Cu 3d": 0.065, "Ag 4d": 0.061}}, "structure": {"cell": {"a": 17.602, "b": 3.297, "c": 8.253, "beta": 102.67}, "sites": [["Sc", "4i", 0.1202, 0, 0.4795], ["Sc", "4i", 0.1941, 0, 0.8548], ["Sc", "4i", 0.3686, 0, 0.8488], ["Sc", "4i", 0.4667, 0, 0.2749], ["Cu", "4i", 0.2549, 0, 0.3745], ["Ag", "2a", 0, 0, 0]], "relaxed_in": "r²SCAN", "starting_structure": "a calculated one from the Alexandria database"}, "ground_state": {"method": "r²SCAN", "program": "our DFT code", "energy_above_hull_meV_per_atom": 96, "magnetic_order": "antiferromagnetic", "kind_of_order_is_decided_in_this_method": false}, "notes_on_the_results": {"notes": ["Within 1.5 eV of the Fermi level the density of states, per eV and atom and averaged over about 0.1 eV, is highest (1.49) at the upper end of that range. Within 1.5 eV of the Fermi level it is lowest (0.60) at −1.45 eV.", "The remaining notes are on the crystal's structure and ground state.", "The magnetic order is undecided, since the lowest states are too close to rank with confidence. DFT often gives a metal weak moments that the real one lacks, so this one's may not be real."]}, "run_times": {"this_property": ["Our DFT code, r²SCAN single point with density of states, with its SCF unconverged (11 atoms, 605 k-points, 3,200-point k-mesh for the density of states, spin-polarised): 11 min on 16 vCPUs (AMD EPYC).", "Our DFT code, r²SCAN single point with density of states (11 atoms, 605 k-points, 3,200-point k-mesh for the density of states, spin-polarised): 8.8 min on 32 vCPUs (Intel Xeon).", "Together these used 7.7 vCPU-hours."]}}